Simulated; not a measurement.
{"formula": "K2PbUO6", "space_group": "Fm-3m", "property": "refractive index and optical absorption", "method": {"name": "r²SCAN with spin–orbit coupling, by independent particles, with the shift that would give HSE06's gap without the coupling, and without excitons, local fields or phonons", "program": "dft", "known_error": "In our tests it missed 15 measured gaps of compounds of Tl, Pb or Bi by 0.4 eV on average, mostly too low, and eight refractive indices were 4% too high."}, "notes": ["Each transition is smeared by 0.1 eV, which limits how well an onset is placed.", "The remaining notes are on the crystal's structure and ground state.", "Where empty 5f levels set the gap, that in r²SCAN can be far narrower than a hybrid functional's, and we haven't tested it against measurement.", "With spin–orbit coupling a gap in r²SCAN is usually too narrow, so it needn't be nearer the real one than the gap without."], "caution": "Some of these results are doubtful; see the notes after them.", "structure": {"cell": {"a": 8.482}, "sites": [["K", "8c", 0.25, 0.25, 0.25], ["Pb", "4a", 0, 0, 0], ["U", "4b", 0.5, 0.5, 0.5], ["O", "24e", 0.2561, 0, 0]], "relaxed_in": "r²SCAN", "starting_structure": "a calculated one from the Alexandria database"}, "values": {"refractive_index_at_long_wavelengths": 2.17, "electronic_permittivity": 4.7, "refractive_index_at_589_nm": 2.3, "abbe_number": null, "onset_of_direct_absorption_at_1_per_μm_eV": 2.86, "onset_above_band_gap_eV": 0.14, "onset_of_direct_absorption_at_10_per_μm_eV": 3.19, "direct_absorption_at_589_nm_per_μm": 0, "efficiency_of_an_ideal_solar_cell_0.5_μm_thick_by_direct_absorption_percent": 6.4}, "ground_state": {"method": "r²SCAN", "program": "dft", "energy_above_hull_meV_per_atom": 0, "magnetic_order": "none"}, "notes_on_the_results": {"notes": ["Every transition is moved up by 0.89 eV, which without the coupling would make the least direct gap 3.12 eV, as in HSE06. The coupling narrows r²SCAN's least direct gap by 0.39 eV, to 1.85 eV, which the shift makes 2.73 eV. It narrows r²SCAN's band gap by 0.40 eV, and the same change turns the 3.12 eV in HSE06 into 2.72 eV.", "Up to 10 eV, the mean ε₂, smoothed by 0.1 eV, has peaks of 3.9 at 4.3 eV, 6.2 at 5.7 eV and 6.0 at 6.6 eV.", "The index rises by 0.1334 from 656 to 486 nm, for an Abbe number of 9.7, which doesn't count, since the crystal absorbs at or near those wavelengths.", "Sunlight (AM1.5G) offers 3.8 mA/cm² above the band gap of 2.72 eV, of which a film 500 nm thick on a mirror, with no reflection at its front, absorbs 2.9. With only the radiative loss of a perfect absorber with that gap, a film's efficiency would be 6.4%.", "Without the coupling, by the same functional and shift, absorption would reach 1 per μm at 3.16 eV, which is 0.04 eV above its band gap of 3.12 eV; the index at 589 nm would be 2.27; the Abbe number would be 12.4; a film's efficiency would be 3.0%.", "With an empty 5f shell, the real absorption can begin far under HSE06's gap. UO₃'s begins about 1 eV under it (Wei et al., Chem. Sci. 16, 6744, 2025), and uranyl salts absorb from 2.5 eV (Skrodzki et al., Sci. Rep. 8, 11629, 2018), though our HSE06 gives UO₂F₂ a gap of 5.0 eV. r²SCAN misplaces the f levels of uranium, so the transitions from or to them are unreliable."]}, "run_times": {"this_property": ["HSE06 single point (10 atoms, 4×4×4 k-mesh): 19 s on 16 vCPUs (AMD EPYC).", "r²SCAN+SOC single point with band energies (10 atoms, 4×4×4 k-mesh, with a search for the band edges over many further k-points): 5 s on 16 vCPUs (AMD EPYC).", "r²SCAN+SOC single point with independent-particle optics (10 atoms, 5×5×5 k-mesh, 30×30×30 k-mesh for the optics, 90 empty bands): 31 min on 16 vCPUs (AMD EPYC).", "r²SCAN single point with independent-particle optics (10 atoms, 5×5×5 k-mesh, 30×30×30 k-mesh for the optics, 86 bands): 51 s on 16 vCPUs (AMD EPYC).", "r²SCAN single point with independent-particle optics (10 atoms, 5×5×5 k-mesh, 86 bands, k·p interpolation between the k-points): 17 s on 4 vCPUs (AMD EPYC).", "Together these used 8.5 vCPU-hours."]}}